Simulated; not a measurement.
{"formula": "TiFeSn", "space_group": "Pnma", "property": "plasma frequency and Fermi velocity", "method": {"name": "r²SCAN", "program": "The DFT code and BoltzTraP2 26.3.1", "known_error": "In our tests on 28 metals, its plasma frequencies missed the measured ones by 13% in the median and were mostly too high, most of all in the magnets Fe and FeSn, at 1.7 and 2.6 times the measured."}, "notes": ["BoltzTraP2 interpolated the bands from 763 irreducible k-points. The sums over the Fermi surface are at 300 K, without spin–orbit coupling. The plasma frequency is Drude's, unscreened. All electrons are taken to have one mean free path λ, which isn't calculated. Correlations that make electrons heavier are left out.", "These are the figures of the magnetic order that is given, and can change much with that order.", "The remaining notes are on the crystal's structure and ground state.", "r²SCAN puts the magnetic metals Cr, Fe and Co too low in energy beside many of their compounds, so one that has been made can seem unstable, most of all where that element is among its competing phases.", "r²SCAN can give a metal moments that are too large, or that the real one lacks, and can choose the wrong order."], "caution": "The crystal's structure or ground state is in some doubt; see the notes after the results.", "structure": {"cell": {"a": 5.892, "b": 4.427, "c": 7.706}, "sites": [["Ti", "4c", 0.0018, 0.25, 0.2666], ["Fe", "4c", 0.1778, 0.25, 0.5772], ["Sn", "4c", 0.2149, 0.25, 0.9162]], "relaxed_in": "r²SCAN", "starting_structure": "a guess, made by putting other elements into a known structure and scaling its cell"}, "values": {"plasma_frequency_eV": 1.96, "rms_fermi_velocity_1e5_m_per_s": 2.37, "resistivity_times_mean_free_path_1e-16_ohm_m2": 37.7, "lowest_plasma_frequency_eV": 1.87, "highest_plasma_frequency_eV": 2.09, "resistivity_times_mean_free_path_along_best_axis_1e-16_ohm_m2": 33.4, "resistivity_times_mean_free_path_along_worst_axis_1e-16_ohm_m2": 41.2}, "ground_state": {"method": "r²SCAN", "program": "dft", "energy_above_hull_meV_per_atom": 66, "magnetic_order": "antiferromagnetic"}, "notes_on_the_results": {"notes": ["The plasma frequency is 2.09 eV along b, 1.92 along a and 1.87 along c, with a root mean square of 1.96. On their own k-mesh, these sums have 0.44 states per eV and atom at the Fermi level.", "The resistivity times λ is 33.4 × 10⁻¹⁶ Ω m² along b, 39.5 along a and 41.2 along c, with a harmonic mean of 37.7.", "The remaining notes are on the crystal's structure and ground state.", "The crystal's relaxation moved far from the starting structure."]}, "run_times": {"this_property": ["r²SCAN single point with band energies, 6 runs (12 atoms, 450 k-points, spin-polarised): from 31 s (bands at 105 k-points) to 70 s (bands at 320 k-points) on 16 vCPUs (AMD EPYC), summing to 5.0 min.", "BoltzTraP2, band interpolation and Boltzmann transport, 3 runs (12 atoms, 14 bands): from 4 s (105 irreducible k-points) to 6 s (763 irreducible k-points) on 4 vCPUs (AMD EPYC), summing to 15 s.", "Together these used 80 vCPU-minutes."]}}